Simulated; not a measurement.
{"formula": "Cs3Ca2H7", "space_group": "I4/mmm", "property": "spin–orbit splittings at the band edges", "method": {"name": "r²SCAN with spin–orbit coupling", "program": "dft", "known_error": "In our tests on 11 semiconductors with no atom heavier than tellurium, r²SCAN's split-off energies were typically 5% under the measured ones (in Carrier and Wei, arXiv:cond-mat/0403409), while its gaps are usually too narrow, and its spin splittings have had only one test against measurement (Sakano et al., arXiv:1205.3005)."}, "notes": ["The bands, and so the gap, were made self-consistent with spin–orbit coupling, with no atom moved.", "The crystal has an inversion, which with time reversal keeps every level twofold, so no band's spins are split.", "Coordinates of k are in the reciprocal axes of the conventional cell.", "The remaining notes are on the crystal's structure and ground state.", "The gap in r²SCAN is typically 20 to 30% too narrow, by our tests."], "structure": {"cell": {"a": 4.596, "c": 24.734}, "sites": [["Cs", "2a", 0, 0, 0], ["Cs", "4e", 0, 0, 0.186], ["Ca", "4e", 0, 0, 0.4066], ["H", "2b", 0, 0, 0.5], ["H", "4e", 0, 0, 0.314], ["H", "8g", 0, 0.5, 0.0937]], "relaxed_in": "r²SCAN", "starting_structure": "a calculated one, made by putting other elements into a structure from the Materials Project or the Crystallography Open Database and relaxing it with the learned potential PET-OMat"}, "values": {"r²SCAN_gap_without_the_coupling_eV": 3.47, "r²SCAN_gap_with_the_coupling_eV": 3.46, "valence_top_at": "zone-boundary point k = (0.5, 0, 0.5)", "conduction_bottom_at": "zone-boundary point k = (0.5, 0, 0.5)", "valence_spin_splitting_meV": 0, "valence_spin_splitting_coefficient_α_eV_Å": 0, "conduction_spin_splitting_meV": 0, "conduction_spin_splitting_coefficient_α_eV_Å": 0}, "ground_state": {"method": "r²SCAN", "program": "dft", "energy_above_hull_meV_per_atom": 2, "magnetic_order": "none"}, "notes_on_the_results": {"notes": ["Without the coupling, neither edge is a threefold level that lies clear of the other bands, so no split-off energy is given."]}, "run_times": {"this_property": ["r²SCAN+SOC single point with band energies (12 atoms, 49 k-points, with a search for the band edges over many further k-points): 7 s on 16 vCPUs (AMD EPYC)."]}}